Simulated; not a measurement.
{"formula": "Rh", "space_group": "Fm-3m", "property": "the thermal expansion, the Grüneisen parameter, and the volume and bulk modulus when warm", "method": {"name": "quasi-harmonic phonons, starting from the crystal as relaxed in r²SCAN", "program": "The DFT code; the learned potential PET-OMAD; the learned potential PET-MAD; the learned potential PET-OMat", "settings": {"functional": "PBEsol", "axes": false}, "run_in": "PBEsol", "by_quantity": ["bulk modulus: PBEsol, Reuss's bound at 300 K, on the crystal relaxed again in that", "Grüneisen parameter, linear thermal expansion: PBEsol, quasi-harmonic to first order, at 300 K, on the crystal relaxed again in that", "heat capacity: PBEsol, quasi-harmonic to first order, at constant pressure, with the electrons' part, if any, at 300 K, on the crystal relaxed again in that", "mean linear thermal expansion: PBEsol, quasi-harmonic to first order, on the crystal relaxed again in that"], "in_general": "Phonons at a few wavevectors are calculated with the crystal pulled and pushed, after relaxing it in the chosen functional. Grüneisen's relation gives the expansion, at the volume of 0 K. Further anharmonicity and magnetic disorder are left out. For 50 simple crystals at 300 K, PBEsol and r²SCAN were typically 5–10% off measurement, and one time in ten a quarter off (Adachi, 2009; Corruccini and Gniewek, 1961; others). The DFT code gives the forces and stresses. Our own scripts take the compliance and the phonons by finite differences, and sum over the modes. Learned potentials, on structures that they relaxed, usually guide the choice of wavevectors and swelling.", "caveats": ["Learned potentials only chose its wavevectors and screened its stability.", "This first-order formula was chosen here over the full quasi-harmonic one because it matched measured expansions better, and this crystal may have been among those compared."]}, "values": {"mean_linear_thermal_expansion_at_300_K_by_PBEsol_in_10⁻⁶/K": 7.9, "mean_linear_thermal_expansion_from_300_to_1000_K_by_PBEsol_in_10⁻⁶/K": 8.5, "mean_Grüneisen_parameter_at_300_K_by_PBEsol": 2.29, "thermal_pressure_coefficient_at_300_K_by_PBEsol_in_MPa/K": 6.83, "Reuss_bulk_modulus_at_300_K_by_PBEsol_in_GPa": "283.4 (and 293.7 at 0 K without vibrations)", "heat_capacity_at_constant_pressure_at_300_K_by_PBEsol_in_J/(K·mol_of_atoms)": 24.7, "volume_at_300_K_with_vibrations_by_PBEsol_in_Å³_per_atom": "13.61 (and 13.50 without them)", "mean_linear_thermal_expansion_at_300_K_in_the_full_quasi-harmonic_approximation_by_PBEsol_in_10⁻⁶/K": 8.3, "share_of_the_positive_part_of_the_expansion_at_300_K_that_modes_with_a_negative_Grüneisen_parameter_cancel_by_PBEsol_in_%": 0}, "structure": {"cell": {"a": 3.8}, "sites": [["Rh", "4a", 0, 0, 0]], "relaxed_in": "r²SCAN", "starting_structure": "a measured one from the Crystallography Open Database"}, "notes_on_the_results": {"notes": ["Thermal expansion, quasi-harmonic to first order, in the DFT code with PBEsol, after relaxing the crystal again in that method, to 13.50 Å³ per atom. The phonons are frozen waves at 6 special wavevectors, in supercells of up to 6 atoms, with the crystal pulled and pushed by up to 0.8%. The wavevectors were chosen by the learned potentials PET-OMAD and PET-MAD, which give 8.2 and 11.2 × 10⁻⁶/K for the mean coefficient, on structures that the potentials relaxed and DFT didn't. In our tests such a set typically missed a denser one's mean coefficient by 1%, and one time in ten by 4%.", "At 300 K the mean linear coefficient is 7.9 × 10⁻⁶/K. The mean coefficient is 4.8 at 100 K, 7.2 at 200 K, 8.2 at 400 K, 8.4 at 500 K, 8.6 at 700 K, 8.9 at 1000 K and 9.1 at 1300 K, and averages 8.5 from 300 to 1000 K. The modes and the stiffness are kept as at 0 K, so a real crystal's coefficient usually rises further when hot.", "At 300 K the coefficient is the mean Grüneisen parameter, 2.29, times the heat capacity, 2.98 J/(K cm³), over three times the bulk modulus, 289.5 GPa by Reuss's bound, all at the volume that zero-point motion gives at 0 K. The first two multiply to the thermal pressure coefficient, by which the pressure rises at fixed volume: 6.83 MPa/K. The full quasi-harmonic approximation, which lets the crystal soften as it swells and here, as a simplification, takes each frequency as a straight line in the strain, gives 8.3 × 10⁻⁶/K, which is no surer.", "The lowest third of the modes, at 138 cm⁻¹ on average, have a Grüneisen parameter of 1.94, and add 2.2 × 10⁻⁶/K to the mean coefficient. For the middle third (178 cm⁻¹) those are 2.36 and 2.6, and for the highest (221 cm⁻¹) 2.66 and 2.8. In our test, a finer set of wavevectors typically moved such a parameter by under 0.1, but by up to 0.4, and a frequency by up to 6%. The electrons add 0.2 × 10⁻⁶/K to the mean coefficient. No mode at these wavevectors has a negative Grüneisen parameter.", "Zero-point motion changes the static crystal's volume by +0.32%, and warming to 300 K by a further +0.47%, which makes 13.61 Å³ per atom. That takes the bulk modulus from the static crystal's 293.7 GPa to 283.4. The heat capacity at 300 K is 24.3 J/(K·mol of atoms) at constant volume, and 24.7 at constant pressure. Of each, 0.9 is the electrons'.", "The calculated modes' frequencies follow, in cm⁻¹ at the volume of 0 K, with each one's Grüneisen parameter under an even pressure in brackets. At q = (1/6, 1/6, 1/6), which stands for 7.4% of the zone: 2 × 79 (1.67), 153 (2.26). At L, which stands for 3.7% of the zone: 2 × 143 (1.95), 248 (2.80). At q = (1/2, 1/6, 1/6), which stands for 22.2% of the zone: 141 (2.06), 159 (1.89), 216 (2.46). At q = (1/2, 1/2, 1/6), which stands for 22.2% of the zone: 140 (1.87), 168 (2.31), 231 (2.67). At q = (5/6, 1/6, 1/6), which stands for 22.2% of the zone: 173 (2.23), 193 (2.41), 229 (2.75). At q = (5/6, 1/2, 1/6), which stands for 22.2% of the zone: 178 (2.10), 183 (2.75), 215 (2.83). Here q is in the reciprocal axes of the conventional cell.", "In DFT the crystal is stable at the wavevectors that were calculated, near the volume that zero-point motion gives it, and hasn't been tested elsewhere. The electrons are smeared by 0.25 eV, which can hide an instability that comes from states near the Fermi level. The crystal is stable throughout the zone in the learned potentials PET-OMAD, PET-MAD and PET-OMat, on structures that the potentials relaxed and DFT didn't. Left out are defects, melting and other changes of phase, and any anharmonicity beyond the modes' shift with strain."], "on_the_method": {"caveats": ["The wavevectors were chosen by the learned potentials PET-OMAD and PET-MAD, which give 8.2 and 11.2 × 10⁻⁶/K for the mean coefficient, on structures that the potentials relaxed and DFT didn't. In our tests such a set typically missed a denser one's mean coefficient by 1%, and one time in ten by 4%.", "For the middle third (178 cm⁻¹) those are 2.36 and 2.6, and for the highest (221 cm⁻¹) 2.66 and 2.8. In our test, a finer set of wavevectors typically moved such a parameter by under 0.1, but by up to 0.4, and a frequency by up to 6%."]}}, "run_times": {"this_calculation": ["PBEsol single point, 19 runs: from 1 s (1 atom, 9×9×9 k-mesh) to 16 s (6 atoms, 336 k-points) on 4 vCPUs, summing to 1.9 min.", "PBEsol relaxation, 2 runs (1 atom): 3 s (25×25×25 k-mesh, 2 steps) and 5 s (19×19×19 k-mesh, 5 steps) on 4 vCPUs.", "The learned potential PET-OMAD, relaxation, and quasi-harmonic phonons in supercells (1-atom unit cell): 19 s on 4 vCPUs (Intel Xeon).", "The learned potential PET-MAD, relaxation, and quasi-harmonic phonons in supercells (1-atom unit cell): 29 s on 4 vCPUs (Intel Xeon).", "The learned potential PET-OMat, relaxation, and quasi-harmonic phonons in supercells (1-atom unit cell): 19 s on 4 vCPUs (Intel Xeon).", "Together these used 12 vCPU-minutes."]}}